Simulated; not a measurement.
{"property": "capture of carriers at a defect's level", "host": "wurtzite GaN", "formula": "GaN", "space_group": "P6_3mc", "defect": "Li on a site of Ga next to Zn on a site of Ga", "symbol": "Li_Ga–Zn_Ga", "level": "(0/-1)", "method": "Every value is calculated by DFT, and not measured, in our plane-wave PAW DFT code. Each is under its method's name: the screened hybrid HSE06; DD-r²SCAN, which is r²SCAN with a share of 1/ε∞ = 0.184 of unscreened exact exchange; the middle-range hybrid HISS; or plain r²SCAN, whose gap is too narrow. The cell has 156 sites, on r²SCAN's lattice, with one mean-value k-point and smooth cutoffs centred on 480 eV (HSE06 and HISS) and 510 eV (DD-r²SCAN and r²SCAN). Each charge's start came from a search of many sites, shapes and spins in r²SCAN and HSE06, on an earlier build. HSE06 relaxed those starts. To find two states that a downhill path joins, one charge's structure is then given the other charge and relaxed. Each method relaxed both states at those spins, and followed each along the line through the minima, with closed shells kept unpolarised. Lower electronic states were searched for at both minima's structures, and not at the other points. The points take a looser SCF tolerance than the default, which moved a test's energy by under 0.2 meV. Where the carrier leaves its orbital on the defect, the difference of the two curves is extended as a straight line. Levels have Kumagai and Oba's correction (Phys. Rev. B 89, 195205), and count from that method's own band edges. The ions beyond the cell are added, as a second vibration that a point charge displaces, to the relaxation energies, Huang–Rhys factors, light, barriers and cross-sections. Cross-sections follow Alkauskas, Yan and Van de Walle (Phys. Rev. B 90, 075202), on each method's anharmonic curves. All take HSE06's electron–phonon coupling with the bands within 26 meV of the edge, uncorrected for the cell's charge, and a point charge's Sommerfeld factor at HSE06's harmonic mean mass. That analysis is by our own code. There is no spin–orbit coupling, dispersion term, vibrational entropy or narrowing of the gap by vibrations.", "lab_check": {"result": "This kind missed most of the marks that were set before it was compared with measurements. Only its levels passed. The figures are HSE06's, mostly for Si, Ge and GaN, and no gate oxide or silicon nitride was checked.", "levels": "Passed in HSE06 and DD-r²SCAN, and missed in the other two. 55 of 57 were found, and missed by 0.13 eV on average (10% of the gap), and by up to 0.67. DD-r²SCAN's missed by 0.13, HISS's by 0.18 and r²SCAN's by 0.28. Differences within a host missed by 0.14 eV, which is 90% of their mean size, though those over 0.2 eV had the right sign in 93% of pairs. The only three in oxides (Ga₂O₃ and ZnO) were all about 0.4 eV too shallow (34 to 71% of their depth). HSE06's gaps of GaN and AlN are 8% too narrow, and the other hybrids' 5 to 16% too wide. Oxides' gaps may be further off.", "relaxation_energies": "Missed. 20 were too large by 0.17 eV on average (53% of the measured mean), as an offset and not a factor, and the other hybrids' were larger still. In GaN about 0.07 eV of that comes from how the measured ones are defined. Changes within a host were good to 28%, and those over 0.1 eV had the right sign in 96% of pairs. Ten phonon energies were 37% too low, largely as they leave out the ions beyond the cell.", "light": "Missed. All 16 energies were too low, by 0.45 eV on average (17%; DD-r²SCAN's missed by 12% and HISS's by 11%) and by up to 1.3 in ZnO, though changes over 0.2 eV within a host all had the right sign. Ten widths in GaN were within 11% on average, but their order was unreliable.", "cross_sections": "Missed badly. 30 of 44 got a value. The 16 that release under three times their relaxation energy were off by a median factor of 10, and by up to 10⁵. The other 14 were off by a median factor of about 6,000, and by up to 10¹⁰ or more, nearly all too low, as were all 7 at attractive centres.", "barriers": "Missed. The cross-sections' own had a value for only 11, which missed by 0.02 eV on average, or as much as their size. Of the 16 classical barriers on the curves, 8 were under 0.1 eV, and the rest were 0.12 to 2.3 eV. So a high barrier or a small cross-section here doesn't show that the real capture is slow."}, "known_error": "A random sample, of 69 levels of 25 defects, was repeated in HSE06 in a cell about twice as large, at one k-point. In gaps over 2 eV the levels moved by 0.3% of the gap on average, the relaxation energies by 1.5% of their mean and the barriers by 5% of theirs. In narrower gaps those were 1.3%, 7% and 27%, the last mostly in a few cases. Cross-sections typically moved under twofold, but at worst by over 10⁵ (in Ge). By the later, fuller set of those repeats, about one in nine distances between the minima, and one in seven Huang–Rhys factors, moved by 10% or more. Searching 26 crossings in all coordinates changed their barriers by about 20% of their mean, and lowered 5 by over 0.1 eV. In a small cell, VASP's HSE06 repeated 172 sums of the two relaxation energies to 0.3% of their mean in the wider gaps, and to 0.5% in the narrower. In one more it ended in another electronic state, and was 55% higher. A barrier that rests on an extended curve is rough. Searching 61 defects again, with three times the random moves, found a lower state at 7 of their 183 stable charges (4%).", "definitions": "Q is the mass-weighted distance along the straight line from the higher charge's minimum (x = 0) to the lower's (x = 1). A charge's relaxation energy is its energy at the other's structure above its own minimum. Its phonon energy is from the cell's curvature along Q about that minimum, and its Huang–Rhys factor counts the phonons in its relaxation. A barrier on the curves is the least classical energy at which the two states meet, with the carrier at its band's edge. Tunnelling or a crossing off the line can make a real activation energy far lower, and a repulsive centre's field adds to it. Marcus's is (released − λ)²/4λ, for the mean relaxation energy λ, where the two are within twofold. A capture is inverted if it releases more than the final charge's relaxation energy. Light's energies are vertical ones, between the level and that band's edge. They're given where they lie in the gap and both charges keep the carrier on the defect, and don't show that it glows. A width is at half height, for a Gaussian. It takes one vibration along the line for all those in the cell, and so is narrower than they would give wherever soft and stiff ones both take part. A cross-section is for direct capture by many phonons alone, into one final structure, and is the coefficient over √(3kT/m), with the density-of-states mass. It leaves out capture through excited or hydrogen-like states, other vibrations, Auger capture and light, so a real one can be far larger. The carrier is taken to be in its band, though many oxides trap holes by themselves. A host's atom between the sites, with an empty site beside it, has sometimes just swung aside by about 1 Å, with its bonds whole. A small v is a vacancy.", "notes_with_values_in_HSE06_unless_they_name_another_method": ["Some of these results are doubtful; see the notes after them."], "band_gap_eV": {"HSE06": 3.21, "DD-r²SCAN": 3.69, "HISS": 4.06, "r²SCAN": 2.36}, "level_above_valence_band_eV": {"HSE06": 0.39, "DD-r²SCAN": 0.66, "HISS": 0.76, "r²SCAN": 0.15}, "distance_between_the_minima_u½Å": {"HSE06": 1.79, "DD-r²SCAN": 1.86, "HISS": 1.99, "r²SCAN": 0.81}, "longest_move_of_an_atom_Å": {"HSE06": 0.22, "DD-r²SCAN": 0.22, "HISS": 0.26, "r²SCAN": 0.07}, "part_of_each_relaxation_energy_from_ions_beyond_the_cell_eV": 0.14, "states": [{"charge": 0, "net_spin_μB": 1, "structure_in_HSE06": "One Li lies on a 4-fold site of Ga, with 4 N at 1.94 to 2.26 Å. One Zn lies on a 4-fold site of Ga, with 4 N at 2.00 to 2.03 Å. Those two atoms are 3.13 Å apart."}, {"charge": -1, "net_spin_μB": 2, "structure_in_HSE06": "One Li lies on a 4-fold site of Ga, with 4 N at 1.94 to 2.28 Å. One Zn lies on a 4-fold site of Ga, with 4 N at 2.00 to 2.03 Å. Those two atoms are 3.30 Å apart."}], "electron_capture": {"reaction": "Li_Ga–Zn_Ga(0) + e⁻ → Li_Ga–Zn_Ga(-1)", "centre": "neutral", "energy_released_eV": {"HSE06": 2.82, "DD-r²SCAN": 3.03, "HISS": 3.3, "r²SCAN": 2.21}}, "hole_capture": {"reaction": "Li_Ga–Zn_Ga(-1) + h⁺ → Li_Ga–Zn_Ga(0)", "centre": "attractive", "energy_released_eV": {"HSE06": 0.39, "DD-r²SCAN": 0.66, "HISS": 0.76, "r²SCAN": 0.15}}, "agreement_between_methods": {"the_level_lies": {"in the gap's lower half": "HSE06, DD-r²SCAN, HISS and r²SCAN"}}, "atoms_in_HSE06": {"bonds_and_near_distances_that_change_most_Å_from_0_to_-1": ["N7–Li1 2.263 → 1.938", "N5–Li1 2.053 → 2.191", "N6–Li1 2.152 → 2.280", "N7–Ga1 1.952 → 1.888", "Ga3–N7 1.960 → 1.905", "Ga2–N7 1.951 → 1.899"], "columns": "atom | place at x = 0, in Å from the defect's middle | move to x = 1, in Å | moments at x = 0 and 1, in μB | Bader charges likewise", "nearest_atoms": ["Li1 | 0.78 -0.49 -1.26 | 0.19 -0.02 -0.11 | 0.02 0.04 | 0.88 0.88", "Zn1 | -0.78 0.49 1.26 | 0.01 0.00 0.00 | 0.05 0.04 | 1.13 1.13", "N1 | 0.88 -2.31 -1.94 | -0.02 -0.05 -0.01 | 0.05 0.03 | -1.73 -1.74", "N2 | -2.39 -0.50 0.62 | 0.00 0.00 0.00 | 0.00 0.00 | -1.67 -1.68", "N3 | -0.72 2.39 0.62 | 0.00 0.00 0.00 | 0.00 0.00 | -1.67 -1.68", "N4 | -0.70 0.45 3.29 | -0.01 0.01 0.01 | 0.09 0.07 | -1.63 -1.65", "N5 | 0.93 -0.48 0.78 | -0.01 0.00 0.04 | 0.65 0.69 | -1.33 -1.29", "N6 | -0.92 0.58 -2.03 | 0.00 0.00 0.00 | -0.69 0.70 | -1.31 -1.29", "N7 | 2.63 0.56 -2.01 | -0.12 -0.06 0.06 | 0.67 0.04 | -1.31 -1.74", "Ga1 | 2.46 2.36 -1.27 | 0.02 -0.08 -0.04 | 0.02 0.00 | 1.68 1.69", "Ga2 | 4.10 -0.50 -1.29 | -0.07 0.06 -0.03 | 0.02 0.00 | 1.69 1.68", "Ga3 | 2.47 0.46 -3.96 | 0.00 0.01 0.11 | 0.02 0.00 | 1.69 1.68"]}, "host_crystal": {"primitive_cell_Å": ["3.1839 0.0000 0.0000", "-1.5920 2.7574 0.0000", "0.0000 0.0000 5.1846"], "supercell_matrix": [[3, -1, 1], [-2, -3, 2], [1, -2, -2]], "nearest_image_Å": 12.6, "means_over_directions_in_r²SCAN": {"optical_permittivity": 5.43, "static_permittivity": 9.95, "mean_longitudinal_optical_phonon_meV": 91}, "masses_of_one_band_and_valley_in_HSE06": {"electron": {"density_of_states": 0.2, "harmonic_mean": 0.2}, "hole": {"density_of_states": 1.4, "harmonic_mean": 0.51}}}, "notes_on_the_results": {"notes_with_values_in_HSE06_unless_they_name_another_method": ["This Li_Ga–Zn_Ga(0) lies 0.62 eV above the lowest that was found at that charge, and so is metastable. The level between the two charges' lowest states is at 1.01 eV from the valence band's edge.", "Li_Ga–Zn_Ga(0) has opposed moments, and may be a broken-symmetry stand-in for its true spin state.", "In HSE06, DD-r²SCAN, HISS and r²SCAN the carrier couldn't be followed, since in HSE06 another atom's moment also reverses between the two states, so there are no curves."]}, "run_times": ["HSE06 relaxation and search for lower electronic states in our DFT code, 4 runs (156 atoms): 24 to 45 s each on one H100.", "HSE06 in our DFT code: both charges' relaxations, the points of both curves, and the searches for lower electronic states (156 atoms): 278 s on one H100.", "HSE06 relaxation of the perfect supercell, and band edges in the primitive cell, in our DFT code (156 atoms): 19 s on one H200.", "HSE06 electron–phonon couplings with the band edges in our DFT code (156 atoms): 90 s on one H100.", "DD-r²SCAN in our DFT code: both charges' relaxations, the points of both curves, and the searches for lower electronic states (156 atoms): 304 s on one H100.", "DD-r²SCAN relaxation of the perfect supercell, and band edges in the primitive cell, in our DFT code (156 atoms): 17 s on one H200.", "HISS in our DFT code: both charges' relaxations, the points of both curves, and the searches for lower electronic states (156 atoms): 356 s on one H100.", "HISS relaxation of the perfect supercell, and band edges in the primitive cell, in our DFT code (156 atoms): 28 s on one H200.", "r²SCAN in our DFT code: both charges' relaxations, the points of both curves, and the searches for lower electronic states (156 atoms): 1,137 s on 32 vCPUs (Intel Xeon 6975P-C).", "r²SCAN relaxation of the perfect supercell, and band edges in the primitive cell, in our DFT code (156 atoms): 12 s on one H200."]}